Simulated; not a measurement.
{"formula": "Mg2ZrAu3", "space_group": "P4/mmm", "property": "Bader charges", "method": {"name": "r²SCAN, with Bader's analysis of the density", "program": "our DFT code", "known_error": "In our tests on over 100 crystals, our DFT code's and VASP's mean charges of an element differed by 0.01 e in the median, and by about 0.3 e at most, in perchlorates, where our DFT code's match a calculation with all the electrons."}, "notes": ["Sites are numbered by element in the order of the structure's list, and are given only where an element's atoms differ by 0.05 e or more.", "A Bader charge is not an oxidation state: in a salt it's usually smaller, and in an alloy it also counts how the atoms share the space.", "Our own script averages the atoms' charges, and gives any maximum of the density on a bond between two like atoms of a non-metal or metalloid to those atoms.", "Electrons between the atoms, as in an electride, count as an atom's unless the density has a maximum there.", "The values leave out spin–orbit coupling.", "The remaining notes are on the crystal's structure and ground state.", "r²SCAN can give a metal moments that are too large, or that the real one lacks, and can choose the wrong order."], "caution": "The crystal's structure or ground state is in some doubt; see the notes after the results.", "values": {"mean_charges_e": {"Mg": 1.61, "Zr": 1.56, "Au": -1.59}, "charges_of_unlike_sites_e": {"Au1": -1.65, "Au2": -1.57}, "mean_basin_volumes_Å3": {"Mg": 5.7, "Zr": 14.6, "Au": 27.9}}, "structure": {"cell": {"a": 3.233, "c": 10.49}, "sites": [["Mg", "2g", 0, 0, 0.3407], ["Zr", "1a", 0, 0, 0], ["Au", "1d", 0.5, 0.5, 0.5], ["Au", "2h", 0.5, 0.5, 0.1798]], "relaxed_in": "r²SCAN", "starting_structure": "a calculated one from the Alexandria database"}, "ground_state": {"method": "r²SCAN", "program": "our DFT code", "energy_above_hull_meV_per_atom": 33, "magnetic_order": "antiferromagnetic", "kind_of_order_is_decided_in_this_method": false}, "notes_on_the_results": {"notes": ["The remaining notes are on the crystal's structure and ground state.", "The magnetic order is undecided, since the lowest states are too close to rank with confidence."]}, "run_times": {"this_property": ["Our DFT code, r²SCAN single point with Bader charges (12 atoms, 512 k-points, spin-polarised): 32 s on 16 vCPUs (AMD EPYC)."]}}